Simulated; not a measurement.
{"material": "amorphous SiO₂/largely crystalline HfO₂ with an oxide layer of 50% Al and 50% Ho, at 10.9×10¹⁴ cations/cm²", "family": "thinner and thicker dipole layers between amorphous silica and largely crystalline hafnia", "design": {"dopant": "Al", "codopant": "Ho", "share": 50, "cations": 12}, "added_cations_1e14_per_cm2": {"Al": 5.44, "Ho": 5.44}, "method": "Learned potentials made this structure. NEP89 quenched the two films, and PET-MAD relaxed them, and then, with every mass set to 25 u, melted the middle of the stack at 5000 K, held it at 3200 K for 4.5 ps, cooled it to 1400 K in 9 ps and then to 100 K, and relaxed it. r²SCAN in our DFT code at 500 eV (PAW, Γ point, dipole correction) then relaxed it for up to 12 steps, towards 0.12 eV/Å. Atoms tagged 0 stayed where the potentials put them, and those tagged 2 moved as one body. The undoped stacks' and crystalline oxides' values were calculated beforehand in our DFT code, with the same PAW files. A threshold shift is the vacuum step of a blank, which is the same stack with a layer of HfO₂, less this stack's. The learned potential is poor for open 4f shells, so it melted Y in place of Ho, and only the DFT relaxation tells the two apart. There Ho is trivalent, with its 4f electrons held in the core, so their levels are left out of the gap. The blank's layer has as many cations as this one. What HSE06 adds to the blank is taken from a blank with eight. No cell was tested for whether bonds still join the silica to the hafnia.", "check_against_measurements": "At this dose the method failed its check. With La, Al and Y, mean shifts from the blank were 0.37 V off, where predicting no shift gives 0.29, though the three came out in the measured order. From the stack with no layer, which wasn't the check's zero, they were 0.20 V off. The measured values were interpolated or scaled from other doses, and the other elements and quantities are unchecked at this one. Measured with Al alone, in other stacks: +40 mV for each 10¹⁴/cm² (Suarez-Segovia et al., IEEE Electron Device Letters), and +0.12 V for 0.56 nm of its oxide (Zheng et al., IEEE Transactions on Electron Devices, 2022). No measured shift was compared for Ho.", "limits": "There is no silicon channel, gate metal or fixed charge, and the layer was put at the interface by hand. The potentials have no explicit long-range electrostatics. PET-MAD's energies favour large dipoles more than r²SCAN's do, so it probably exaggerates differences between layers. The slab's free faces can set its gap. The melt's height is fixed by an assumed volume for each oxide, which the added thickness mostly repeats.", "note": "This is one small glass. Its step scatters from glass to glass by 0.6 to 1.2 V, depending on the layer, so only the mean of many is a prediction. A state's shares are as our DFT code divides it among the atoms, and another division would give other shares.", "caution": "Some of these results are doubtful; see the notes after them.", "zero_of_the_shifts": "The blank only adds HfO₂ to HfO₂, which should shift nothing, yet its vacuum step lies 0.41 ± 0.05 V from that of the stack with no layer, for an unknown cause. So the zero of these shifts is unsure by about that much, and those from the blank were mostly more negative than the measured ones. This layer's mean shift is negative from the blank and positive from the stack with no layer, so the calculation doesn't show which way it moves a threshold.", "threshold_shift_of_all_cells_V": {"mean": -0.282, "standard_error": 0.087, "cells": 128, "mean_from_the_stack_with_no_layer": 0.128}, "r2SCAN": {"vacuum_step_hafnia_less_silica_eV": -2.726, "slab_gap_eV": 2.486, "highest_filled_state_shares": {"O": 0.93, "Si": 0.06, "Hf": 0.0, "Ho": 0.0, "Al": 0.0}, "lowest_empty_state_shares": {"O": 0.41, "Si": 0.0, "Hf": 0.59, "Ho": 0.0, "Al": 0.0}, "threshold_shift_V": 0.404, "largest_force_left_eV_per_angstrom": 0.061, "dopants": {"Al": {"effective_coordination_number": 4.37, "oxygen_bond_angstrom": 1.806, "share_of_its_oxygens_on_Si": 0.48, "share_of_its_oxygens_on_Hf": 0.48}, "Ho": {"effective_coordination_number": 5.03, "oxygen_bond_angstrom": 2.235, "share_of_its_oxygens_on_Si": 0.45, "share_of_its_oxygens_on_Hf": 0.55}}, "Si_O_Si_bridges": 38, "oxygens_on_one_Si": 20, "O_O_bonds": 0}, "structure_from_the_learned_potentials": {"cell_angstrom": [10.5, 10.5, 30.0], "elements": "O O O O O Si Si O Si Si Si Si O O O O O O Si O O O Si O Si Si O Si Si O O O O O O Si O O O O Si O O O O Si Si Si O O O Si Si Si O O O O O O O Si O O O Si O O Si Si O O Hf Hf O Hf Hf O Hf O O O O O Hf O O O O Hf O O Hf Hf Hf Hf Hf O Hf O O Hf Hf O O O O O O O O Hf O O Hf O Hf O O O O O Hf O O Hf O O O O O Hf O O O O Hf O Hf O O O Hf O O Ho Ho O Al Ho Al Al O Ho O O O O O O O Al Al O O O Ho O O O O O Al Ho", "tags": "111000101010110100111100010011000101110011101011010100111101110001110000212121122211121111122121111122212111222222222221211111122122211121121222111111111111111111111111111111", "positions_angstrom": [[7.163, 0.705, 9.703], [1.112, 7.873, 9.679], [6.79, 10.02, 11.992], [3.056, 2.138, 5.347], [9.836, 2.84, 7.639], [6.588, 8.017, 8.596], [8.3, 9.4, 12.0], [6.633, 6.939, 7.392], [2.693, 8.217, 9.366], [5.746, 5.693, 6.904], [7.37, 5.815, 15.787], [9.728, 3.36, 6.085], [7.95, 7.861, 12.353], [8.736, 4.976, 15.967], [7.892, 8.933, 8.442], [2.683, 2.496, 11.142], [4.562, 0.267, 6.514], [6.863, 2.815, 7.579], [6.632, 7.07, 11.675], [2.748, 7.444, 13.296], [7.194, 2.075, 12.075], [6.486, 7.551, 10.138], [1.737, 2.535, 6.18], [1.404, 1.349, 7.256], [3.181, 6.99, 6.76], [0.495, 6.397, 10.049], [0.522, 5.616, 8.589], [4.098, 9.515, 7.381], [10.054, 1.01, 13.63], [4.862, 3.533, 12.394], [2.936, 9.624, 8.532], [5.341, 8.984, 8.27], [10.031, 4.957, 6.21], [0.343, 1.721, 12.405], [1.696, 6.51, 6.358], [1.446, 1.376, 11.183], [3.597, 8.24, 10.659], [0.056, 7.173, 13.564], [3.284, 7.019, 8.394], [5.412, 4.876, 8.265], [4.294, 2.57, 11.229], [0.64, 1.52, 9.768], [7.691, 7.416, 15.908], [1.871, 3.975, 6.949], [1.327, 5.986, 11.447], [6.883, 3.196, 5.985], [8.564, 4.902, 10.988], [1.425, 6.497, 13.032], [3.531, 8.483, 6.258], [8.844, 4.381, 12.574], [0.426, 2.668, 5.224], [4.514, 9.325, 16.19], [5.512, 3.273, 8.38], [0.095, 1.511, 8.212], [9.071, 9.756, 10.628], [7.007, 5.488, 11.551], [8.363, 3.792, 9.947], [9.453, 6.228, 10.565], [6.562, 4.777, 5.855], [4.873, 0.987, 11.417], [9.072, 2.119, 14.317], [8.413, 10.249, 9.189], [9.449, 0.382, 8.114], [4.343, 6.039, 6.179], [8.344, 2.953, 5.377], [6.531, 0.929, 11.192], [5.194, 2.918, 9.918], [6.316, 3.01, 14.896], [0.892, 5.282, 7.05], [4.426, 1.811, 6.138], [4.299, 2.592, 7.561], [5.72, 2.302, 5.29], [7.464, 1.776, 24.345], [0.287, 2.626, 20.619], [2.211, 0.633, 24.765], [0.335, 8.248, 20.64], [3.964, 1.783, 24.345], [5.777, 9.531, 21.06], [8.987, 0.523, 18.633], [2.208, 5.886, 24.773], [0.461, 3.036, 22.766], [9.211, 8.326, 24.714], [3.404, 6.797, 19.387], [4.552, 0.466, 16.024], [2.243, 0.295, 19.158], [5.716, 0.633, 24.768], [2.171, 5.562, 17.139], [4.009, 5.506, 14.951], [2.279, 4.254, 21.099], [4.031, 2.861, 20.603], [9.573, 1.703, 17.082], [0.459, 5.562, 22.958], [3.959, 7.036, 24.343], [1.748, 7.606, 17.599], [9.212, 9.694, 23.236], [6.777, 3.78, 12.995], [7.542, 8.126, 20.593], [5.625, 4.225, 21.123], [7.381, 3.079, 20.674], [9.242, 4.108, 21.118], [9.209, 5.884, 24.776], [0.461, 1.779, 24.346], [5.713, 9.698, 23.24], [5.776, 1.703, 20.613], [5.711, 5.889, 24.772], [9.291, 9.476, 21.018], [7.436, 4.28, 19.125], [1.114, 3.264, 15.635], [7.464, 0.311, 22.948], [5.711, 3.075, 24.72], [9.212, 3.071, 24.728], [2.21, 9.7, 23.236], [2.208, 8.328, 24.709], [0.46, 8.288, 22.756], [7.462, 7.034, 24.345], [0.46, 0.315, 22.95], [9.211, 4.444, 23.253], [7.471, 3.034, 22.767], [5.708, 8.329, 24.715], [2.183, 9.203, 21.116], [3.962, 8.288, 22.756], [9.182, 6.952, 20.772], [2.192, 5.064, 19.211], [0.796, 6.621, 19.339], [2.03, 1.159, 17.233], [5.716, 0.217, 19.246], [8.801, 1.72, 20.297], [7.466, 8.283, 22.758], [3.96, 5.561, 22.96], [4.114, 1.505, 18.638], [3.965, 0.314, 22.952], [5.711, 4.449, 23.25], [2.213, 3.074, 24.72], [7.51, 9.556, 19.101], [2.318, 1.691, 20.651], [7.082, 1.358, 18.119], [0.46, 7.036, 24.342], [0.342, 0.983, 19.379], [4.102, 8.199, 20.675], [9.21, 0.628, 24.766], [7.594, 7.1, 18.627], [7.463, 5.56, 22.959], [2.208, 4.447, 23.249], [3.963, 3.036, 22.763], [3.1, 8.777, 16.774], [7.613, 1.537, 15.993], [9.604, 8.478, 15.026], [6.14, 5.283, 16.792], [5.227, 4.326, 15.54], [3.787, 9.381, 12.286], [4.334, 6.975, 14.02], [0.646, 1.674, 16.237], [5.331, 7.29, 12.579], [9.268, 5.462, 19.172], [5.724, 9.048, 17.272], [9.18, 10.102, 13.226], [0.498, 3.884, 19.092], [2.096, 10.494, 11.645], [0.21, 7.626, 16.526], [6.608, 5.457, 14.369], [3.822, 3.337, 16.15], [2.459, 4.57, 15.605], [7.409, 8.479, 17.408], [4.713, 8.573, 14.759], [1.576, 5.184, 14.051], [8.46, 9.815, 16.716], [5.679, 5.565, 19.043], [0.42, 0.443, 14.895], [0.993, 9.117, 18.831], [5.802, 7.043, 20.65], [3.964, 9.607, 19.275], [3.956, 4.106, 19.023], [3.691, 1.742, 16.896], [10.053, 4.286, 14.381]]}, "structure_after_r2SCAN": {"cell_angstrom": [10.5, 10.5, 30.0], "elements": "O O O O O Si Si O Si Si Si Si O O O O O O Si O O O Si O Si Si O Si Si O O O O O O Si O O O O Si O O O O Si Si Si O O O Si Si Si O O O O O O O Si O O O Si O O Si Si O O Hf Hf O Hf Hf O Hf O O O O O Hf O O O O Hf O O Hf Hf Hf Hf Hf O Hf O O Hf Hf O O O O O O O O Hf O O Hf O Hf O O O O O Hf O O Hf O O O O O Hf O O O O Hf O Hf O O O Hf O O Ho Ho O Al Ho Al Al O Ho O O O O O O O Al Al O O O Ho O O O O O Al Ho", "tags": "111000101010110100111100010011000101110011101011010100111101110001110000212121122211121111122121111122212111222222222221211111122122211121121222111111111111111111111111111111", "positions_angstrom": [[7.108, 0.676, 9.617], [1.118, 7.915, 9.666], [6.71, 9.891, 11.866], [3.056, 2.138, 5.347], [9.836, 2.84, 7.639], [6.588, 8.017, 8.596], [8.261, 9.388, 11.921], [6.633, 6.939, 7.392], [2.708, 8.224, 9.36], [5.746, 5.693, 6.904], [7.516, 5.746, 15.637], [9.728, 3.36, 6.085], [8.015, 7.84, 12.335], [8.928, 5.047, 16.052], [7.892, 8.933, 8.442], [2.744, 2.528, 11.152], [4.562, 0.267, 6.514], [6.863, 2.815, 7.579], [6.746, 6.967, 11.613], [2.756, 7.414, 13.171], [7.33, 1.85, 12.036], [6.562, 7.495, 10.109], [1.737, 2.535, 6.18], [1.404, 1.349, 7.256], [3.181, 6.99, 6.76], [0.538, 6.421, 9.992], [0.522, 5.616, 8.589], [4.098, 9.515, 7.381], [10.089, 1.02, 13.471], [5.029, 3.477, 12.388], [2.936, 9.624, 8.532], [5.341, 8.984, 8.27], [10.031, 4.957, 6.21], [0.369, 1.72, 12.264], [1.696, 6.51, 6.358], [1.525, 1.386, 11.12], [3.629, 8.231, 10.642], [0.083, 6.969, 13.383], [3.284, 7.019, 8.394], [5.412, 4.876, 8.265], [4.355, 2.576, 11.231], [0.713, 1.518, 9.725], [7.746, 7.363, 15.561], [1.871, 3.975, 6.949], [1.445, 5.929, 11.283], [6.883, 3.196, 5.985], [8.716, 4.849, 10.922], [1.502, 6.407, 12.853], [3.531, 8.483, 6.258], [9.062, 4.319, 12.481], [0.426, 2.668, 5.224], [4.608, 9.306, 15.85], [5.512, 3.273, 8.38], [0.095, 1.511, 8.212], [9.057, 9.783, 10.588], [7.172, 5.41, 11.482], [8.448, 3.678, 9.972], [9.511, 6.234, 10.529], [6.562, 4.777, 5.855], [4.884, 0.973, 11.394], [9.174, 2.168, 14.189], [8.396, 10.258, 9.149], [9.449, 0.382, 8.114], [4.343, 6.039, 6.179], [8.344, 2.953, 5.377], [6.517, 0.846, 11.115], [5.246, 2.902, 9.918], [6.489, 2.871, 14.745], [0.892, 5.282, 7.05], [4.426, 1.811, 6.138], [4.299, 2.592, 7.561], [5.72, 2.302, 5.29], [7.655, 1.646, 23.869], [0.51, 2.581, 20.172], [2.402, 0.502, 24.289], [0.496, 8.102, 20.172], [4.154, 1.653, 23.869], [5.963, 9.401, 20.62], [9.22, 0.354, 18.367], [2.399, 5.756, 24.297], [0.651, 2.906, 22.29], [9.402, 8.196, 24.238], [3.61, 6.648, 18.98], [4.646, 0.421, 15.616], [2.421, 0.154, 18.773], [5.906, 0.502, 24.292], [2.296, 5.51, 16.717], [4.178, 5.417, 14.654], [2.403, 4.108, 20.628], [4.228, 2.72, 20.14], [9.732, 1.577, 16.842], [0.649, 5.431, 22.482], [4.149, 6.906, 23.867], [1.82, 7.521, 17.151], [9.402, 9.564, 22.76], [7.021, 3.62, 12.84], [7.716, 7.954, 20.138], [5.823, 4.104, 20.652], [7.588, 2.923, 20.181], [9.431, 4.006, 20.636], [9.399, 5.754, 24.3], [0.651, 1.649, 23.87], [5.903, 9.567, 22.764], [5.951, 1.574, 20.243], [5.901, 5.758, 24.296], [9.468, 9.355, 20.532], [7.618, 4.167, 18.676], [1.229, 3.2, 15.379], [7.654, 0.181, 22.472], [5.901, 2.944, 24.244], [9.403, 2.941, 24.252], [2.401, 9.57, 22.76], [2.398, 8.197, 24.232], [0.651, 8.157, 22.28], [7.652, 6.903, 23.869], [0.651, 0.184, 22.474], [9.401, 4.313, 22.777], [7.661, 2.904, 22.291], [5.898, 8.198, 24.238], [2.356, 9.074, 20.639], [4.152, 8.158, 22.28], [9.359, 6.813, 20.23], [2.374, 4.953, 18.741], [0.993, 6.514, 18.883], [2.189, 1.087, 16.902], [5.902, 0.093, 18.865], [9.042, 1.583, 19.978], [7.656, 8.153, 22.282], [4.151, 5.43, 22.484], [4.325, 1.395, 18.241], [4.155, 0.184, 22.476], [5.902, 4.318, 22.774], [2.404, 2.944, 24.244], [7.675, 9.409, 18.69], [2.55, 1.554, 20.243], [7.315, 1.286, 17.891], [0.65, 6.905, 23.866], [0.563, 0.885, 19.044], [4.276, 8.069, 20.221], [9.4, 0.497, 24.29], [7.68, 6.978, 18.189], [7.654, 5.43, 22.483], [2.399, 4.317, 22.773], [4.154, 2.906, 22.287], [3.199, 8.754, 16.442], [7.774, 1.363, 15.759], [9.574, 8.382, 14.673], [6.212, 5.231, 16.518], [5.393, 4.226, 15.235], [3.863, 9.413, 12.226], [4.354, 6.919, 13.792], [0.776, 1.612, 15.973], [5.411, 7.106, 12.442], [9.424, 5.329, 18.56], [5.852, 9.063, 16.897], [9.117, 10.143, 13.135], [0.676, 3.787, 18.589], [2.183, 10.514, 11.606], [0.244, 7.552, 16.154], [6.938, 5.254, 14.196], [3.949, 3.255, 15.798], [2.628, 4.454, 15.261], [7.511, 8.419, 17.041], [4.779, 8.553, 14.427], [1.703, 5.067, 13.8], [8.56, 9.732, 16.331], [5.831, 5.422, 18.714], [0.504, 0.394, 14.658], [1.06, 9.038, 18.392], [5.974, 6.917, 20.271], [4.148, 9.491, 18.86], [4.124, 3.981, 18.577], [3.833, 1.672, 16.532], [10.163, 4.348, 14.32]]}, "notes_on_the_results": {"known_limit": "Where our DFT code holds a lanthanide's 4f shell in the core, it uses pslibrary's PAW files with an added f projector. That projector was set by agreement with VASP, so a repeat in VASP isn't wholly independent. "}, "run_times": ["melt and quench of 2 cells with the learned potential PET-MAD, 64 runs (174 atoms): 2,247 to 5,195 s each on 4 vCPUs (AMD EPYC, Intel Xeon).", "r²SCAN relaxation in our DFT code, 128 runs (174 atoms): 154 to 872 s each on 16 vCPUs (AMD EPYC, Intel Xeon).", "HSE06 single point in our DFT code, 4 runs (174 atoms): 819 to 1,365 s each on 16 vCPUs (AMD EPYC, Intel Xeon)."]}